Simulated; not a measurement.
{"formula": "Ca2Ag3In2", "space_group": "C2/m", "property": "relaxed structure and formation energy", "method": {"name": "r²SCAN", "program": "dft", "known_error": "On alloys and other crystals with few anions or none in our tests, it missed measured formation enthalpies by 0.05 eV per atom and volumes by 1.5% on average. Its competing phases and elements may have used any of our builds. Put on one zero, their energies agreed within 0.13 meV per atom in nine of ten, but about one magnetic run in fifty ended in another state."}, "notes": ["The hull is built from a list of measured and predicted phases of these elements, in the same method. Most of those were relaxed by a learned potential and then loosely by DFT, which in a few left the potential's cell as it was.", "In our tests the cohesive energies of 22 transition metals missed by 0.4 eV per atom on average, and a compound carries its elements' errors in proportion.", "The states at the Fermi level are averaged over about 0.1 eV.", "A label such as Ag1 counts that element's sites, in the structure's order.", "The formation energy is relative to fcc Ca, fcc Ag and tetragonal In.", "Our list of phases has no other structure of this formula, so none was compared."], "structure": {"cell": {"a": 11.326, "b": 4.509, "c": 7.192, "beta": 113.41}, "sites": [["Ca", "4i", 0.362, 0, 0.2382], ["Ag", "2a", 0, 0, 0], ["Ag", "4i", 0.101, 0, 0.4306], ["In", "4i", 0.3494, 0, 0.7642]], "relaxed_in": "r²SCAN", "before_relaxation": {"source": "a calculated one from the Alexandria database", "space_group": "C2/m", "cell": {"a": 11.391, "b": 4.517, "c": 7.288, "beta": 113.25}, "sites": [["Ca", "4i", 0.3642, 0, 0.2373], ["Ag", "2a", 0, 0, 0], ["Ag", "4i", 0.1014, 0, 0.4309], ["In", "4i", 0.3468, 0, 0.7665]]}}, "values": {"formation_energy_eV_per_atom": -0.336, "energy_above_hull_meV_per_atom": 57, "cohesive_energy_eV_per_atom": 2.85, "band_gap_eV": 0.0, "states_at_fermi_level_per_eV_per_atom": 0.51, "unenhanced_sommerfeld_coefficient_mJ_per_K2_per_mol_of_atoms": 1.2, "density_g_per_cm3": 6.24, "volume_Å3_per_atom": 24.07, "magnetic_order": "none", "dimensions_of_bonding": 3, "is_polar": false, "nearest_neighbours_Å": {"Ag–In": 2.83, "Ag–Ag": 2.84, "Ca–Ag": 3.18}, "neighbours": {"Ca": "8 Ag at 3.18 to 3.76 Å, 4 In (3 at 3.28 and 1 at 3.35 Å) and 3 Ca (1 at 3.82 and 2 at 4.04 Å) [1 more In at 3.84 Å]", "Ag1": "2 Ag at 2.84 Å, 4 In at 2.93 Å and 6 Ca (4 at 3.55 and 2 at 3.76 Å)", "Ag2": "3 In (2 at 2.83 and 1 at 2.88 Å), 2 Ag at 2.84 Å and 5 Ca (2 at 3.18, 2 at 3.37 and 1 at 3.73 Å)", "In": "5 Ag (2 at 2.83, 1 at 2.88 and 2 at 2.93 Å) and 4 Ca (3 at 3.28 and 1 at 3.35 Å)"}, "shortest_distances_of_other_pairs_Å": {"In–In": 3.73}, "lowest_mixture_of_other_formulas": [{"formula": "Ca2Ag7", "space_group": "Cmcm", "share_of_atoms": 0.429, "formation_energy_eV_per_atom": -0.218, "structure_is_from": "the Materials Project"}, {"formula": "CaIn2", "space_group": "P6_3/mmc", "share_of_atoms": 0.286, "formation_energy_eV_per_atom": -0.594, "structure_is_from": "the Materials Project"}, {"formula": "CaAgIn", "space_group": "Pnma", "share_of_atoms": 0.286, "formation_energy_eV_per_atom": -0.455, "structure_is_by_analogy": true}], "energy_above_that_mixture_meV_per_atom": 57}, "notes_on_the_results": {"notes": ["DFT reaches this structure both by itself and after a learned potential has taken the relaxation's first steps. No distortion of lower symmetry was looked for, except any that an order of spins or orbitals brings, so the crystal may be unstable against one.", "No lower state came from starting with parallel spins."]}, "run_times": {"relaxation_and_ground_state": ["The learned potential PET-MAD, first guess at the structure, which DFT may not use (7 atoms): 15 s on 4 vCPUs (AMD EPYC).", "r²SCAN single point, 5 runs (7 atoms): from 12 s (200 k-points, light settings) to 21 s (200 k-points, spin-polarised, light settings) on 4 vCPUs (AMD EPYC), summing to 83 s.", "r²SCAN single point (7 atoms, 525 k-points): 12 s on 16 vCPUs (AMD EPYC).", "r²SCAN relaxation, 2 runs (7 atoms, 240 k-points): 17 s (10 steps) and 18 s (12 steps) on 16 vCPUs (AMD EPYC).", "r²SCAN relaxation (7 atoms, 100 k-points, 7 steps): 20 s on 4 vCPUs (AMD EPYC).", "r²SCAN single point with band energies (7 atoms, 288 k-points, bands at 346 k-points): 16 s on 16 vCPUs (AMD EPYC).", "Together these used 25 vCPU-minutes."]}}